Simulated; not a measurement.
{"property": "formation energy and charge levels of a defect in a 2D semiconductor or insulator", "host": "monolayer MoTe₂ (2H)", "formula": "MoTe2", "defect": "Te on a site of Mo", "symbol": "Te_Mo", "series": ["Atoms on a site of Mo, in monolayer MoTe₂, with what is put in changing", "Monolayers with Te on the site of a cation, with the host changing"], "method": "Plane-wave PAW DFT in our DFT code, on a free-standing monolayer that repeats only in its plane, with no symmetry and no vibrations. r²SCAN+rVV10 made 82 rough relaxations in a cell of 36 sites at one k-point, from different sites, remade bonds, random moves and net spins, and from the lowest neutral shapes among 120 relaxations in the learned potential PET-MAD and in another. r²SCAN+rVV10 relaxed the lowest few at each charge in the main cell of 108 sites at Γ, and HSE06, which has no dispersion here, relaxed the lowest few of those, and each charge's shape at the next. r²SCAN+rVV10 also tried HSE06's lowest. rev-vdW-DF2 relaxed only r²SCAN+rVV10's lowest, or failing that HSE06's. Each of these three functionals has its own lattice, which is held. Forces were brought under 0.025 eV/Å. The charges from −2 to +2 were tried. The screened hybrid is a single point on HSE06's structure. It is r²SCAN with a share of exact exchange that follows the sheet's calculated screening, from 5% at short range to 100% at long range. Spin–orbit coupling is only in the values that name it, which are single points with any moment along the normal. Each listed charge's lowest state in the main cell was tested by our DFT code's search for lower electronic states. A charged cell is corrected to a lone defect by our own form of the dielectric-slab correction (after Komsa and others, Phys. Rev. X 4, 031044), with r²SCAN+rVV10's static polarisabilities and the far atoms' potentials.", "lab_check_and_known_error": "This kind missed its lab check for levels, sites and ionisation energies, and passed it for the type of doping. The levels were measured by tunnelling in Mo and W dichalcogenides on substrates, while these sheets are free, and are themselves uncertain by 0.1 to 0.35 eV. With spin–orbit shifts added, HSE06's one-electron levels missed 21 measured depths by 0.30 eV on average (14% of the gap, against a mark of 10%), mostly by being shallower, and ordered 87% of clearly different pairs rightly. Its charge transition levels missed 12 by 0.29 eV (15%), the screened hybrid's by 0.27 (14%), and both ordered only 55% rightly. HSE06 had the measured type of doping in 24 of 26 cases, and the site, shape or spin in 10 of 14, some of them measured on thicker crystals, and two hosts' ionisation energies missed by 3% on average. Before doubtful measurements were set aside those were 25 of 29, 10 of 15 and, for three hosts, 6%. No formation energy was checked against a measurement. In r²SCAN+rVV10, and mostly in Mo and W dichalcogenides, a cell about twice as large moved formation energies and levels by 0.02 eV on average (under 1% of the mean energy or gap), though a shallow carrier's can move by 0.2. In that functional VASP repeated 49 formation energies to 0.02 eV on average (0.7% of their mean size), and 99 levels to under 0.01 eV (0.3% of the gap). In 59 cases from across this kind, a search with three times the starts found an HSE06 state that was over 0.1 eV lower (4% of a typical gap) at 10 of 195 charges, by up to 0.85 eV, though at none in a Mo or W dichalcogenide.", "definitions": "A defect counts as named while its guests stay near their sites and no other atom leaves its own by most of a bond. Other defects of the same atoms, such as swaps, weren't searched in full. Charge transition levels are thermodynamic, between the lowest shapes and spins found at each charge, and include the weakly screened energy of charging a sheet in vacuum. Of the band gaps, only the screened hybrid's and G₀W₀'s have that energy too, so a level just beyond another method's edge (a negative depth) can be inside a free sheet's gap. The screened hybrid's depths can be a few tenths of an eV too large, as its gap is mostly wider than G₀W₀'s and lacks spin–orbit coupling. A substrate or a dielectric would narrow the gap, and make donors and acceptors shallower. A carrier spreads over the cell if its mean weight on the outer half of the atoms is over 60% of that on all. A charge that is only such a carrier isn't counted, and a method that doesn't hold a charge has no value for its levels. A defect that is positive at mid-gap acts as a donor, and one that is negative as an acceptor, while a neutral one may still be a deep trap. There two charges are given where a level lies within 0.1 eV, and a neutral defect's spread carrier counts as given up. The screening length is 2π times the in-plane polarisability. One-electron levels are Kohn–Sham eigenvalues above that method's valence band, aligned by the far atoms with no charge correction. They're among the ten bands on either side of the last filled one, less those that spread over the cell. Without spin or spin–orbit coupling each holds two electrons. HSE06's solid reservoirs have r²SCAN+rVV10's cells, which are scaled to its own minimum unless they hold layers, chains or molecules. In a limit that is rich in one of the host's elements, the monolayer sets the other's, and no further compound is considered. A method in which the monolayer is unstable against its elements has no such limits. Heights count from the bent sheet, and nearest atoms are in Å from the defect's middle, with z along the normal. Moments are Hirshfeld's. A small v is a vacancy.", "notes": ["Te_Mo(+2) has another spin within 0.05 eV in HSE06, so its spin is undecided.", "Te_Mo(+2) has opposed moments in HSE06, which favours them, so it may be a broken-symmetry stand-in for the true spin state. Its largest moment is 0.5 μB there, and 0.5 in r²SCAN+rVV10.", "Te_Mo(+1) is counted, in r²SCAN+rVV10 and the runs that start from it, with a net spin of 1 μB.", "Te_Mo(+1) has another spin within 0.05 eV in HSE06, so its spin is undecided.", "Te_Mo(0) is counted, in r²SCAN+rVV10 and the runs that start from it, with a net spin of 0 μB.", "Te_Mo(0) has another spin within 0.05 eV in HSE06, so its spin is undecided.", "Te_Mo(-1) has opposed moments in HSE06, which favours them, so it may be a broken-symmetry stand-in for the true spin state. Its largest moment is 0.8 μB there, and 0.7 in r²SCAN+rVV10.", "Te_Mo(-2) has opposed moments in HSE06, which favours them, so it may be a broken-symmetry stand-in for the true spin state. Its largest moment is 0.8 μB there, and 0.6 in r²SCAN+rVV10."], "host_values": {"lattice_constants_Å": {"HSE06": [3.512], "r²SCAN+rVV10": [3.54], "rev-vdW-DF2": [3.538]}, "bonds_in_HSE06_Å": {"Mo–Te": [2.7]}, "band_gap_eV": {"HSE06": 1.57, "screened hybrid": 1.9, "r²SCAN+rVV10": 1.17, "rev-vdW-DF2": 1.11, "r²SCAN+rVV10 with spin–orbit coupling": 1.04, "G₀W₀ from r²SCAN, on HSE06's structure": 1.67}, "valence_band_from_the_vacuum_eV": {"HSE06": -5.22, "screened hybrid": -5.4, "r²SCAN+rVV10": -5.08, "rev-vdW-DF2": -5.08, "r²SCAN+rVV10 with spin–orbit coupling": -4.95}, "static_screening_length_in_r²SCAN+rVV10_Å": 67.6, "carriers_trapped_by_the_perfect_sheet": {"about": "In the same cells and methods, the sheet with no defect was searched for a pair of holes or of electrons that traps itself, from joined atoms and broken bonds, and in HSE06 for a single carrier, from a few distortions. A positive depth means that they are lower trapped than in the band, and a negative one that the state is metastable. No barrier to trapping was calculated, and none of this was checked against a measurement.", "states": [{"carriers": "an electron", "structure_in_HSE06": "No bond is made or broken. The largest moment is 0.78 μB, on Mo.", "transition": "(0/-1)", "below_the_conduction_band_eV": {"HSE06": -0.06, "screened hybrid": 0.02}}, {"carriers": "two electrons", "structure_in_HSE06": "No bond is made or broken. The largest moment is 0.80 μB, on Mo.", "transition": "(0/-2)", "below_the_conduction_band_eV": {"HSE06": -0.33, "screened hybrid": -0.24}}]}, "formation_energy_eV_per_formula_unit": {"HSE06": -1.0, "r²SCAN+rVV10": -0.66, "rev-vdW-DF2": -0.53}}, "formation_energy_when_neutral_eV": {"caution": "Some of these results are doubtful; see the notes after them.", "from solid Te (P3_121) and bcc Mo": {"HSE06": 4.23, "r²SCAN+rVV10": 3.93, "rev-vdW-DF2": 3.75}, "Mo-rich": {"HSE06": 4.73, "r²SCAN+rVV10": 4.26, "rev-vdW-DF2": 4.01}, "Te-rich": {"HSE06": 3.23, "r²SCAN+rVV10": 3.27, "rev-vdW-DF2": 3.21}, "notes_on_the_results": {"caution": ["At the charge 0, r²SCAN+rVV10 has another shape or spin than HSE06, and rev-vdW-DF2 starts from that."]}}, "charge_with_the_Fermi_level_at_mid_gap": {"HSE06": "0 or -1", "screened hybrid": "0", "r²SCAN+rVV10": "0", "rev-vdW-DF2": "0"}, "charges_stable_within_the_gap": {"HSE06": [1, 0, -1], "screened hybrid": [1, 0, -1]}, "charge_transition_levels": [{"transition": "(+2/+1)", "caution": "Some of these results are doubtful; see the notes after them.", "from_the_vacuum_eV": {"HSE06": -5.6, "screened hybrid": -5.59, "r²SCAN+rVV10": -5.6, "rev-vdW-DF2": -5.65, "r²SCAN+rVV10 with spin–orbit coupling": -5.56}, "above_the_valence_band_eV": {"HSE06": -0.38, "screened hybrid": -0.19, "r²SCAN+rVV10": -0.52, "rev-vdW-DF2": -0.57, "r²SCAN+rVV10 with spin–orbit coupling": -0.62}, "below_the_conduction_band_eV": {"HSE06": 1.95, "screened hybrid": 2.09, "r²SCAN+rVV10": 1.7, "rev-vdW-DF2": 1.68, "r²SCAN+rVV10 with spin–orbit coupling": 1.66}, "notes_on_the_results": {"caution": ["At the charge +1, r²SCAN+rVV10 has another shape or spin than HSE06, and rev-vdW-DF2 starts from that."]}}, {"transition": "(+1/0)", "from_the_vacuum_eV": {"HSE06": -4.98, "screened hybrid": -4.99, "r²SCAN+rVV10": -5.02, "rev-vdW-DF2": -5.11, "r²SCAN+rVV10 with spin–orbit coupling": -5.0}, "above_the_valence_band_eV": {"HSE06": 0.24, "screened hybrid": 0.41, "r²SCAN+rVV10": 0.05, "rev-vdW-DF2": -0.03, "r²SCAN+rVV10 with spin–orbit coupling": -0.05}, "below_the_conduction_band_eV": {"HSE06": 1.33, "screened hybrid": 1.49, "r²SCAN+rVV10": 1.12, "rev-vdW-DF2": 1.14, "r²SCAN+rVV10 with spin–orbit coupling": 1.09}, "notes_on_the_results": {"caution": ["At the charge +1, r²SCAN+rVV10 has another shape or spin than HSE06, and rev-vdW-DF2 starts from that. At the charge 0, r²SCAN+rVV10 has another shape or spin than HSE06, and rev-vdW-DF2 starts from that."]}}, {"transition": "(0/-1)", "caution": "Some of these results are doubtful; see the notes after them.", "from_the_vacuum_eV": {"HSE06": -4.39, "screened hybrid": -4.33, "r²SCAN+rVV10": -4.34, "rev-vdW-DF2": -4.33, "r²SCAN+rVV10 with spin–orbit coupling": -4.32}, "above_the_valence_band_eV": {"HSE06": 0.82, "screened hybrid": 1.07, "r²SCAN+rVV10": 0.73, "rev-vdW-DF2": 0.75, "r²SCAN+rVV10 with spin–orbit coupling": 0.63}, "below_the_conduction_band_eV": {"HSE06": 0.75, "screened hybrid": 0.83, "r²SCAN+rVV10": 0.44, "rev-vdW-DF2": 0.36, "r²SCAN+rVV10 with spin–orbit coupling": 0.41}, "notes_on_the_results": {"caution": ["At the charge 0, r²SCAN+rVV10 has another shape or spin than HSE06, and rev-vdW-DF2 starts from that."]}}, {"transition": "(-1/-2)", "from_the_vacuum_eV": {"HSE06": -3.57, "screened hybrid": -3.47, "r²SCAN+rVV10": -3.49, "rev-vdW-DF2": -3.62, "r²SCAN+rVV10 with spin–orbit coupling": -3.45}, "above_the_valence_band_eV": {"HSE06": 1.64, "screened hybrid": 1.93, "r²SCAN+rVV10": 1.58, "rev-vdW-DF2": 1.46, "r²SCAN+rVV10 with spin–orbit coupling": 1.49}, "below_the_conduction_band_eV": {"HSE06": -0.08, "screened hybrid": -0.03, "r²SCAN+rVV10": -0.41, "rev-vdW-DF2": -0.35, "r²SCAN+rVV10 with spin–orbit coupling": -0.45}, "notes_on_the_results": {"caution": ["In HSE06 and the screened hybrid the perfect sheet's own level for trapped electrons is deeper than this one or within 0.2 eV of it, so in this step the defect holds them little better, if at all."]}}], "agreement_of_the_methods": "HSE06, r²SCAN+rVV10 and rev-vdW-DF2 agree on the sign of the formation energy from the elements, and span 0.48 eV, or 11% of the largest. HSE06, screened hybrid, r²SCAN+rVV10 and rev-vdW-DF2 agree on its charge at mid-gap, though a level lies close to there. From the vacuum, the 4 functionals' (+2/+1) levels span 0.06 eV, or 4% of HSE06's gap. From the vacuum, the 4 functionals' (+1/0) levels span 0.13 eV, or 8% of HSE06's gap. From the vacuum, the 4 functionals' (0/-1) levels span 0.06 eV, or 4% of HSE06's gap. From the vacuum, the 4 functionals' (-1/-2) levels span 0.15 eV, or 10% of HSE06's gap.", "states": [{"charge": 2, "method": "HSE06", "net_spin_μB": 0, "structure": "One Te lies 0.83 Å sideways from a site of Mo, with 4 Te at 2.84 Å and 2 Mo at 2.92 Å. From it, that site's other neighbours are 2 Te at 3.41 Å.", "largest_moments_μB": ["Mo -0.49", "Mo -0.49", "Te 0.49", "Te 0.48", "Mo -0.25", "Mo -0.25", "Mo -0.14"], "Bader_charges_e": ["Te +0.19"], "one_electron_levels_in_the_gap_eV": {"HSE06": ["0.75: up, empty, 72% on Mo, 28% on Te", "0.88: up, empty, 63% on Mo, 37% on Te", "1.32: up, empty, 63% on Mo, 37% on Te", "0.64: down, empty, 55% on Te, 45% on Mo", "0.80: down, empty, 87% on Te, 13% on Mo", "0.99: down, empty, 72% on Mo, 28% on Te", "1.47: down, empty, 58% on Mo, 42% on Te", "1.52: down, empty, 58% on Mo, 42% on Te"], "r²SCAN+rVV10 with spin–orbit coupling": ["0.26 (×2): empty", "0.33: empty", "0.39: empty", "0.60: empty", "0.82: empty", "1.00: empty", "1.03: empty"]}, "charge_correction_eV": 2.59, "nearest_atoms": ["Te 0.00 0.00 0.00", "Te -2.59 -1.50 -1.63", "Te -2.59 -1.50 1.63", "Te 1.29 -1.68 -1.90", "Te -0.81 1.95 1.89", "Te -0.81 1.95 -1.90", "Te 1.29 -1.68 1.89", "Mo 2.89 -0.42 0.00", "Mo 1.08 2.71 0.00", "Te 2.82 1.63 -1.81", "Te 2.81 1.62 1.81", "Mo -2.61 -3.62 0.00", "Mo -4.44 -0.45 0.00", "Mo 1.20 -3.62 0.00", "Mo -2.53 2.85 0.00"], "next_states_found": [{"higher_by_eV": {"HSE06": 0.04}, "net_spin_μB": 2, "structure": "One Te lies 0.18 Å along the normal and 0.87 Å sideways from a site of Mo, with 5 Te at 2.81 (×2), 2.84 (×2) and 3.14 Å and 2 Mo at 2.90 Å. From it, that site's other neighbours are 1 Te at 3.71 Å."}, {"higher_by_eV": {"HSE06": 0.09}, "net_spin_μB": 2, "structure": "One Te lies 0.86 Å sideways from a site of Mo, with 4 Te at 2.83 Å and 2 Mo at 2.92 Å. From it, that site's other neighbours are 2 Te at 3.43 Å."}]}, {"charge": 1, "method": "HSE06", "net_spin_μB": 3, "structure": "One Te lies 0.81 Å sideways from a site of Mo, with 4 Te at 2.84 Å and 2 Mo at 2.92 Å. From it, that site's other neighbours are 2 Te at 3.41 Å.", "largest_moments_μB": ["Mo 0.67", "Mo 0.66", "Te 0.44", "Te 0.44", "Mo 0.31", "Mo 0.30", "Mo 0.11"], "Bader_charges_e": ["Te +0.24"], "one_electron_levels_in_the_gap_eV": {"HSE06": ["0.14: up, filled, 60% on Te, 40% on Mo", "1.05: up, empty, 73% on Mo, 27% on Te", "1.47 (×2): up, empty, 57% on Mo, 42% on Te", "0.09: down, filled, 58% on Te, 42% on Mo", "0.82 (×2): down, empty, 57% on Te, 42% on Mo", "1.27: down, empty, 61% on Mo, 39% on Te", "1.37: down, empty, 65% on Mo, 35% on Te"], "r²SCAN+rVV10 with spin–orbit coupling": ["0.02 (×2): filled", "0.36: empty", "0.44: empty", "0.50: empty", "0.76: empty", "0.80: empty"]}, "charge_correction_eV": 0.66, "nearest_atoms": ["Te 0.00 0.00 0.00", "Te -2.58 -1.48 1.66", "Te -2.58 -1.48 -1.66", "Te 1.29 -1.63 -1.93", "Te -0.78 1.93 -1.93", "Te 1.29 -1.63 1.93", "Te -0.78 1.93 1.93", "Mo 2.89 -0.42 0.00", "Mo 1.08 2.72 0.00", "Mo -2.51 2.84 0.00", "Mo 1.20 -3.58 0.00", "Mo -2.59 -3.60 0.00", "Mo -4.42 -0.43 0.00", "Te 2.82 1.64 1.79", "Te 2.83 1.64 -1.79"], "next_states_found": [{"higher_by_eV": {"HSE06": 0.0}, "net_spin_μB": 1, "structure": "One Te lies 0.82 Å sideways from a site of Mo, with 4 Te at 2.83 (×2) and 2.85 (×2) Å and 2 Mo at 2.92 Å. From it, that site's other neighbours are 2 Te at 3.41 Å. Its moments are opposed (a broken-symmetry state), so this isn't a true gap between multiplets."}]}, {"charge": 0, "method": "HSE06", "net_spin_μB": 2, "structure": "One Te lies 0.67 Å sideways from a site of Mo, with 4 Te at 2.84 Å and 2 Mo at 3.02 Å. From it, that site's other neighbours are 2 Te at 3.38 Å.", "largest_moments_μB": ["Mo 0.77", "Mo 0.76", "Mo 0.27", "Mo 0.27", "Mo -0.12", "Mo 0.12", "Mo 0.12"], "Bader_charges_e": ["Te +0.33"], "one_electron_levels_in_the_gap_eV": {"HSE06": ["0.18: up, filled, 84% on Te, 16% on Mo", "0.24: up, filled, 62% on Te, 38% on Mo", "1.11: up, empty, 74% on Mo, 26% on Te", "0.11: down, filled, 59% on Te, 41% on Mo", "0.24: down, filled, 84% on Te, 16% on Mo", "0.97: down, empty, 72% on Mo, 28% on Te", "1.33: down, empty, 61% on Mo, 39% on Te", "1.49: down, empty, 68% on Mo, 32% on Te"], "r²SCAN+rVV10 with spin–orbit coupling": ["0.09 (×4): filled", "0.57 (×2): empty", "0.92 (×2): empty"]}, "nearest_atoms": ["Te 0.00 0.00 0.01", "Te -0.64 1.99 1.93", "Te 1.40 -1.55 1.93", "Te -0.64 1.98 -1.92", "Te 1.39 -1.54 -1.92", "Te -2.49 -1.43 1.79", "Te -2.49 -1.43 -1.80", "Mo 1.20 2.77 0.00", "Mo 3.00 -0.35 0.00", "Mo -2.48 -3.46 0.00", "Mo -4.24 -0.41 0.00", "Mo -2.37 2.91 0.00", "Mo 1.34 -3.50 0.00", "Te 2.94 1.70 1.79", "Te 2.94 1.70 -1.79"], "next_states_found": [{"higher_by_eV": {"HSE06": 0.0}, "net_spin_μB": 0, "structure": "One Te lies 0.68 Å sideways from a site of Mo, with 4 Te at 2.84 Å and 2 Mo at 3.02 Å. From it, that site's other neighbours are 2 Te at 3.38 Å. Its moments are opposed (a broken-symmetry state), so this isn't a true gap between multiplets."}, {"higher_by_eV": {"HSE06": 0.17}, "net_spin_μB": 4, "structure": "One Te lies 0.79 Å sideways from a site of Mo, with 4 Te at 2.84 Å and 2 Mo at 2.94 Å. From it, that site's other neighbours are 2 Te at 3.41 Å."}]}, {"charge": -1, "method": "HSE06", "net_spin_μB": 1, "structure": "One Te lies 0.67 Å sideways from a site of Mo, with 4 Te at 2.84 Å and 2 Mo at 3.03 Å. From it, that site's other neighbours are 2 Te at 3.35 Å.", "largest_moments_μB": ["Mo 0.82", "Mo 0.82", "Mo -0.52", "Mo -0.52", "Mo 0.18", "Te 0.12", "Te 0.12"], "Bader_charges_e": ["Te +0.33"], "one_electron_levels_in_the_gap_eV": {"HSE06": ["0.15: up, filled, 68% on Mo, 32% on Te", "0.19: up, filled, 84% on Te, 16% on Mo", "0.28: up, filled, 62% on Te, 38% on Mo", "1.50: up, empty, 65% on Mo, 35% on Te", "0.11: down, filled, 61% on Te, 39% on Mo", "0.24: down, filled, 71% on Mo, 30% on Te", "0.38: down, filled, 85% on Te, 15% on Mo", "1.24: down, empty, 55% on Mo, 45% on Te", "1.50: down, empty, 68% on Mo, 32% on Te"], "r²SCAN+rVV10 with spin–orbit coupling": ["0.12 (×2): filled", "0.24 (×3): filled", "0.82: empty", "1.01 (×2): empty"]}, "charge_correction_eV": 0.64, "nearest_atoms": ["Te 0.00 0.00 0.00", "Te 0.00 2.84 1.77", "Te 0.00 2.84 -1.77", "Te 2.04 -0.44 1.93", "Te 2.04 -0.44 -1.93", "Te -2.04 -0.44 1.93", "Te -2.04 -0.44 -1.93", "Mo -1.82 -2.42 0.00", "Mo 1.82 -2.42 0.00", "Mo 1.75 3.88 0.00", "Mo -1.75 3.88 0.00", "Mo 3.72 0.58 0.00", "Mo -3.72 0.58 0.00", "Te 0.00 -3.38 1.78", "Te 0.00 -3.38 -1.78"], "next_states_found": [{"higher_by_eV": {"HSE06": 0.14}, "net_spin_μB": 3, "structure": "One Te lies 0.62 Å sideways from a site of Mo, with 4 Te at 2.84 Å and 2 Mo at 3.06 Å. From it, that site's other neighbours are 2 Te at 3.32 and 3.36 Å."}, {"higher_by_eV": {"HSE06": 0.21}, "net_spin_μB": 1, "structure": "One Te lies 0.10 Å sideways from a site of Mo, with 6 Te at 2.87 (×2), 2.91 (×2) and 2.93 (×2) Å. Its moments are opposed (a broken-symmetry state), so this isn't a true gap between multiplets."}]}, {"charge": -2, "method": "HSE06", "net_spin_μB": 0, "structure": "One Te lies on a site of Mo, with 6 Te at 2.90 Å.", "largest_moments_μB": ["Mo -0.78", "Mo 0.78", "Mo -0.78", "Mo 0.78", "Mo -0.78", "Mo 0.77"], "Bader_charges_e": ["Te +0.52"], "one_electron_levels_in_the_gap_eV": {"HSE06": ["0.01: up, filled, 66% on Mo, 34% on Te", "0.27 (×2): up, filled, 66% on Mo, 34% on Te", "0.42: up, filled, 69% on Te, 31% on Mo", "0.01: down, filled, 66% on Mo, 34% on Te", "0.27 (×2): down, filled, 66% on Mo, 34% on Te", "0.42: down, filled, 69% on Te, 31% on Mo"], "r²SCAN+rVV10 with spin–orbit coupling": ["0.23 (×2): filled", "0.28 (×2): filled", "0.37 (×2): filled"]}, "charge_correction_eV": 2.61, "nearest_atoms": ["Te 0.00 0.00 0.00", "Te 1.95 -1.12 1.83", "Te 1.95 -1.12 -1.83", "Te 0.00 2.25 1.83", "Te 0.00 2.25 -1.83", "Te -1.94 -1.13 1.83", "Te -1.94 -1.13 -1.83", "Mo -1.79 3.26 0.00", "Mo -3.72 -0.07 0.00", "Mo 1.92 -3.19 0.00", "Mo 3.72 -0.07 0.00", "Mo 1.80 3.26 0.00", "Mo -1.92 -3.19 0.00"], "next_states_found": [{"higher_by_eV": {"HSE06": 0.3}, "net_spin_μB": 2, "structure": "One Te lies 0.63 Å sideways from a site of Mo, with 6 Te at 2.85 (×4) and 3.30 (×2) Å and 2 Mo at 2.94 and 3.39 Å. Its moments are opposed (a broken-symmetry state), so this isn't a true gap between multiplets."}, {"higher_by_eV": {"HSE06": 0.32}, "net_spin_μB": 0, "structure": "One Te lies 0.75 Å sideways from a site of Mo, with 6 Te at 2.80 (×2) and 3.17 (×4) Å and 2 Mo at 2.89 Å."}]}], "lowest_neutral_shapes_of_the_search": [{"method": "r²SCAN+rVV10, roughly, in the small cell", "above_the_lowest_eV": 0.0, "net_spin_μB": 2, "structure": "One Te lies 0.68 Å sideways from a site of Mo, with 4 Te at 2.85 Å and 2 Mo at 3.04 Å. From it, that site's other neighbours are 2 Te at 3.38 Å."}, {"method": "r²SCAN+rVV10, roughly, in the small cell", "above_the_lowest_eV": 0.38, "net_spin_μB": 0, "structure": "One Te lies 0.67 Å sideways from a site of Mo, with 6 Te at 2.81 (×2), 3.09 (×2) and 3.21 (×2) Å and 2 Mo at 2.88 and 3.04 Å."}], "run_times": ["r²SCAN+rVV10 single point in our DFT code (36 atoms): 14 s on 4 vCPUs (AMD EPYC).", "r²SCAN+rVV10 rough relaxations of the search, up to eight in turn, in our DFT code, 21 runs (36 atoms): 32 to 500 s each on 4 vCPUs (AMD EPYC).", "relaxations with a learned potential, and not DFT (36 atoms): 9 s on one shared H100.", "relaxations with the learned potential PET-MAD, and not DFT (36 atoms): 106 s on 16 vCPUs (AMD EPYC).", "r²SCAN+rVV10 single point in our DFT code, 7 runs (108 atoms): 43 to 651 s each on 16 vCPUs (AMD EPYC, Intel Xeon).", "r²SCAN+rVV10 relaxation in our DFT code, 17 runs (108 atoms): 73 to 334 s each on 16 vCPUs (AMD EPYC, Intel Xeon).", "HSE06 single point in our DFT code (108 atoms): 14 s on one H100.", "HSE06 relaxation in our DFT code, 19 runs (108 atoms): 148 to 1,557 s each on 16 vCPUs (AMD EPYC).", "HSE06 relaxation in our DFT code, 2 runs (108 atoms): 25 to 27 s each on one H200.", "HSE06 search for a lower electronic state in our DFT code, 4 runs (108 atoms): 50 to 54 s each on one H200.", "r²SCAN+rVV10 search for a lower electronic state in our DFT code, 8 runs (108 atoms): 272 to 4,163 s each on 16 vCPUs (AMD EPYC, Intel Xeon).", "screened hybrid single point in our DFT code (108 atoms): 31 s on one H200.", "screened hybrid single point with a search for a lower electronic state in our DFT code, 5 runs (108 atoms): 127 to 150 s each on one H200.", "rev-vdW-DF2 single point in our DFT code (108 atoms): 26 s on 16 vCPUs (AMD EPYC).", "rev-vdW-DF2 relaxation with a search for a lower electronic state in our DFT code, 5 runs (108 atoms): 158 to 594 s each on 16 vCPUs (AMD EPYC, Intel Xeon).", "r²SCAN+rVV10 spin–orbit single point in our DFT code (108 atoms): 15 s on one H200.", "r²SCAN+rVV10 spin–orbit single point with a search for a lower electronic state in our DFT code, 2 runs (108 atoms): 57 to 66 s each on one H100.", "HSE06 search for a lower electronic state in our DFT code (108 atoms): 52 s on one H100.", "r²SCAN+rVV10 spin–orbit single point with a search for a lower electronic state in our DFT code, 3 runs (108 atoms): 55 to 60 s each on one H200."]}